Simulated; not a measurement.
{"material": "amorphous C₅₇N₁₉Si₁₆B₈ at 2.788 g/cm³", "nominal_atomic_percent": {"B": 8.0, "C": 57.0, "N": 19.0, "Si": 16.0}, "how_its_cells_were_made": "Learned potentials (NEPs) cooled 6 melts of about 100 atoms (starting temperature 4400 to 5100 K) at 11 to 44 K/ps, at the stated density. Of several coolings of each, the amorphous one of lowest energy was annealed by the learned potential PET-MAD. The amorphous ones were 4 from NEP89. VASP, in r²SCAN+rVV10 without spin, then relaxed each glass's atoms at 0 K. Springs hindered gas molecules from forming while it was hot. The density is an input. So fast a quench leaves far more dangling bonds than a real film has, and the composition may really crystallise or unmix.", "caution": "Some of these results are doubtful; see the notes after them.", "cell": "Number 2 of 4. One cell's values scatter about the glass's.", "atoms_in_the_cell": {"B": 8, "C": 56, "N": 18, "Si": 16}, "structure": {"method": "A learned potential's quench, last relaxed in r²SCAN+rVV10 by our DFT code.", "cubic_cell_side_angstrom": 9.546, "positions_angstrom": {"B": [[5.79, 5.95, 7.61], [6.12, 3.93, 6.7], [8.09, 5.2, 6.1], [3.35, 0.23, 3.37], [3.14, 3.77, 9.34], [5.27, 8.55, 8.74], [8.72, 7.71, 2.47], [6.95, 6.12, 3.04]], "C": [[9.46, 4.29, 9.35], [0.22, 0.95, 1.22], [6.65, 1.94, 8.26], [0.46, 2.44, 2.88], [4.45, 3.15, 4.78], [8.7, 5.38, 4.68], [6.6, 5.34, 6.39], [5.44, 5.86, 0.92], [0.27, 6.85, 0.64], [5.0, 4.46, 2.86], [0.24, 2.61, 7.64], [1.24, 6.09, 2.7], [6.22, 3.7, 0.82], [4.26, 7.79, 0.15], [1.47, 5.15, 3.71], [1.79, 9.46, 3.07], [9.13, 9.33, 0.95], [0.91, 3.93, 5.64], [8.56, 1.73, 4.76], [6.6, 2.71, 3.73], [3.07, 3.63, 4.64], [4.68, 7.05, 1.44], [2.27, 6.99, 2.38], [9.51, 2.9, 8.98], [0.03, 2.24, 0.66], [2.21, 3.45, 5.72], [4.78, 1.93, 5.65], [6.5, 4.19, 9.11], [1.22, 1.19, 2.35], [2.77, 4.64, 3.74], [6.59, 3.31, 8.01], [6.37, 0.87, 7.2], [7.78, 4.89, 3.59], [3.77, 5.2, 2.95], [6.2, 1.47, 5.83], [0.24, 3.19, 1.69], [9.18, 6.7, 8.88], [9.07, 4.93, 7.17], [5.37, 3.51, 3.76], [6.69, 1.5, 0.04], [6.15, 5.64, 9.11], [9.21, 5.3, 8.47], [4.83, 3.36, 6.19], [4.98, 0.1, 7.58], [0.51, 4.81, 4.64], [6.27, 2.35, 1.04], [3.55, 6.44, 2.29], [0.11, 3.7, 6.79], [7.81, 3.53, 3.45], [0.27, 8.11, 1.43], [1.75, 8.3, 1.9], [8.95, 2.62, 3.76], [5.65, 4.71, 1.63], [0.48, 5.8, 1.53], [0.13, 4.49, 1.17], [7.13, 1.87, 4.93]], "N": [[6.78, 8.35, 8.99], [4.22, 8.98, 4.28], [2.41, 0.58, 6.76], [9.52, 0.86, 5.3], [7.33, 7.86, 6.15], [8.81, 8.2, 3.78], [4.75, 6.77, 7.01], [2.12, 7.79, 8.34], [3.52, 2.74, 8.37], [7.59, 6.95, 1.91], [6.32, 9.45, 2.26], [3.12, 5.03, 8.37], [0.66, 7.74, 5.83], [2.75, 0.73, 0.1], [2.87, 3.5, 1.11], [6.1, 6.94, 3.92], [9.26, 9.34, 7.74], [3.96, 1.25, 2.6]], "Si": [[7.28, 9.51, 0.77], [3.96, 0.25, 5.9], [0.61, 9.0, 4.49], [5.95, 6.82, 5.66], [7.47, 6.83, 0.14], [7.59, 9.01, 7.39], [3.42, 1.12, 8.15], [0.59, 7.85, 7.59], [8.68, 7.24, 5.17], [3.47, 6.71, 8.28], [5.7, 1.5, 2.52], [0.69, 1.01, 6.87], [2.77, 1.88, 1.44], [3.31, 3.8, 7.13], [2.63, 8.62, 0.27], [5.39, 8.2, 3.01]]}}, "density": {"method": "It's an input.", "g_per_cm3": 2.79}, "pressure": {"method": "The static pressure at that density, in r²SCAN+rVV10 by our DFT code.", "known_error": "It was within 1.5 GPa of VASP's in 19 films. It depends on the quench, and isn't a prediction of a deposited film's stress.", "gpa": 6.9}, "thermal_conductivity": {"method": "Calculated by the harmonic theory of Allen and Feldman, in r²SCAN+rVV10 without spin, by our plane-wave PAW DFT code. That relaxed the cell's atoms again at its volume, to 0.003 eV/Å, and found its force constants by perturbation theory, at 500 eV and the k-point (¼, ¼, ¼). They were interpolated to 4×4×4 wavevectors. The long-ranged forces of the Born charges are left out in this cell, where the filled and empty levels at that k-point, which may be a defect's, lie within 0.5 eV, and the levels there are smeared by 0.05 eV. A mode's diffusivity sums its couplings to the others by the heat flux, and we gave that sum's delta function a Gaussian's standard deviation of 2.4 meV, which is four spacings of the lower half of the modes. The modes have Bose–Einstein statistics, and the structure is frozen at every temperature. Anharmonicity, the long free paths of sound waves, any electrons' heat and a film's interfaces are left out.", "known_error": "It failed its check, and can read far too low. For 17 films of silicon nitride, silicon and carbon at room temperature, it gave a median 0.7 of the measured value, and 0.4 to 1.0 for eight in ten. It told them apart no better than one constant does. Hydrogenated silicon came out at a third of the measured value, and a bulk diamond-like carbon at under a tenth. Three carbon films read 0.8 to 1.5 at room temperature, and 0.4 to 0.9 at 100 K.", "cautions": ["Some of these results are doubtful; see the notes after them."], "at_300_k_w_per_m_k": 1.53, "along_x_y_and_z_at_300_k_w_per_m_k": [1.29, 1.66, 1.64], "by_temperature_w_per_m_k": {"100 K": 0.46, "150 K": 0.792, "200 K": 1.09, "250 K": 1.33, "300 K": 1.53, "400 K": 1.81, "500 K": 1.99, "600 K": 2.11}, "notes_on_the_results": {"cautions": ["In this cell, halving or doubling the Gaussian changes the value at 100 K by 21%."]}}, "notes_on_the_results": {"caution": ["Some or all of this glass's cells have partly unmixed, into domains about as wide as a cell. So the values can depend on the cell's size, and needn't be a uniform glass's."], "remarks": ["2 of the 6 melts ended with crystallites or stacked layers, and are left out."]}, "run_times": ["r²SCAN+rVV10 relaxation, perturbation theory and Allen–Feldman sums in our DFT code (98 atoms): 327 s on 16 vCPUs (AMD EPYC)."]}